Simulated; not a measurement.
{"series": "Loss of OMe from MI(OMe)3 as a radical, in the gas", "what_changes": "the central atom, M", "about": "These values are gathered from the members' own records, and the series may have further members that aren't given here. A pair of members is compared in the methods that have both. The methods disagree on it if two put it in opposite orders, each by more than any stated margin, and it's otherwise too close to tell if one is within that margin. Signs are counted likewise. A percentage is null where the mean size is within the margin. Agreement between methods doesn't show that they're right.", "quantities": [{"quantity": "the reaction's enthalpy at 298 K, in kJ/mol", "methods_and_checks": [{"for": ["TiI(OMe)3", "ZrI(OMe)3", "HfI(OMe)3"], "about": "Single points, in Gaussian bases, on PBE0-D3(BJ) structures, with shared vibrational and spin–orbit terms. CCSD(T) is in a triple-zeta basis, with MP2's correction to quadruple zeta. A member may never have been made. The check that follows covers only the members that are marked as within it. On 30 measured transition metals' bond enthalpies (nearly all to F, Cl or methyl, and none of them to Zr or Hf), ωB97M-V is off by a mean of 18 kJ/mol (4.8%), and passes the marks that were set beforehand."}, {"for": ["SiI(OMe)3"], "about": "Single points, in Gaussian bases, on PBE0-D3(BJ) structures, with shared vibrational and spin–orbit terms. CCSD(T) is in a triple-zeta basis, with MP2's correction to quadruple zeta. A member may never have been made. The check that follows covers only the members that are marked as within it. On 36 measured main-group bond enthalpies (nearly all to H, halogens or alkyls, and none of them to Ga or In), ωB97M-V is off by a mean of 10 kJ/mol (3.1%), and passes the marks that were set beforehand."}], "members": [{"member": "TiI(OMe)3", "note": "ωB97M-V's reaction energy is 34 kJ/mol below CCSD(T)'s 418 (both electronic), so the main value is unsure.", "ωB97M-V": 369.3, "PBE0-D3(BJ)": 372.3, "r²SCAN-D4": 396.7, "ωB97M(2)": 396.9, "CCSD(T)": 403.8}, {"member": "ZrI(OMe)3", "ωB97M-V": 469.8, "PBE0-D3(BJ)": 455.1, "r²SCAN-D4": 451.9, "ωB97M(2)": 475.8, "CCSD(T)": 479.9}, {"member": "HfI(OMe)3", "ωB97M-V": 492.9, "PBE0-D3(BJ)": 474.9, "r²SCAN-D4": 472.1, "ωB97M(2)": 498.4, "CCSD(T)": 508.7}, {"member": "SiI(OMe)3", "ωB97M-V": 496.4, "PBE0-D3(BJ)": 464.5, "r²SCAN-D4": 458.4, "ωB97M(2)": 500.0, "CCSD(T)": 504.7}], "agreement": {"margin": 4.0, "all methods": {"on_each_member's_sign": {"agree": 4, "disagree": 0}, "on_each_pair's_order": {"agree": 5, "disagree": 0, "too_close_to_tell": 1}}, "PBE0-D3(BJ) against ωB97M-V": {"on_each_member's_sign": {"agree": 4, "disagree": 0}, "on_each_pair's_order": {"agree": 5, "disagree": 0, "too_close_to_tell": 1}, "mean_difference": -15.4, "mean_absolute_difference_as_percent_of_the_mean_size": 3.7, "mean_absolute_difference_in_changes_between_members_as_percent_of_their_mean_size": 26.7}, "r²SCAN-D4 against ωB97M-V": {"on_each_member's_sign": {"agree": 4, "disagree": 0}, "on_each_pair's_order": {"agree": 5, "disagree": 0, "too_close_to_tell": 1}, "mean_difference": -12.3, "mean_absolute_difference_as_percent_of_the_mean_size": 5.7, "mean_absolute_difference_in_changes_between_members_as_percent_of_their_mean_size": 49.2}, "ωB97M(2) against ωB97M-V": {"on_each_member's_sign": {"agree": 4, "disagree": 0}, "on_each_pair's_order": {"agree": 5, "disagree": 0, "too_close_to_tell": 1}, "mean_difference": 10.7, "mean_absolute_difference_as_percent_of_the_mean_size": 2.3, "mean_absolute_difference_in_changes_between_members_as_percent_of_their_mean_size": 17.9}, "CCSD(T) against ωB97M-V": {"on_each_member's_sign": {"agree": 4, "disagree": 0}, "on_each_pair's_order": {"agree": 5, "disagree": 0, "too_close_to_tell": 1}, "mean_difference": 17.2, "mean_absolute_difference_as_percent_of_the_mean_size": 3.8, "mean_absolute_difference_in_changes_between_members_as_percent_of_their_mean_size": 20.8}}}, {"quantity": "the length of the bond that breaks, in Å", "methods_and_checks": ["Relaxed in PBE0-D3(BJ), in the DFT code. On 33 measured gas-phase bond lengths, PBE0-D3(BJ) is off by a mean of 0.009 Å (0.5%), and passes the marks that were set beforehand."], "members": [{"member": "TiI(OMe)3", "PBE0-D3(BJ)": 1.764}, {"member": "ZrI(OMe)3", "PBE0-D3(BJ)": 1.902}, {"member": "HfI(OMe)3", "PBE0-D3(BJ)": 1.894}, {"member": "SiI(OMe)3", "PBE0-D3(BJ)": 1.614}]}]}